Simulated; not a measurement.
{"material": "amorphous SiO₂/largely crystalline HfO₂ with an oxide layer of W", "family": "dipole layers between amorphous silica and largely crystalline hafnia", "design": {"dopant": "W", "codopant": null, "share": 50}, "added_cations_1e14_per_cm2": {"W": 7.26}, "method": "Learned potentials made this structure. NEP89 quenched the two films, and PET-MAD relaxed them, and then, with every mass set to 25 u, melted the middle of the stack at 5000 K, held it at 3200 K for 4.5 ps, cooled it to 1400 K in 9 ps and then to 100 K, and relaxed it. r²SCAN at 500 eV (PAW, Γ point, dipole correction) then relaxed it for up to 12 steps, towards 0.12 eV/Å. Atoms tagged 0 stayed where the potentials put them, and those tagged 2 moved as one body. The undoped stacks' and crystalline oxides' values were calculated beforehand in the DFT code, with the same PAW files. A threshold shift is the vacuum step of a blank, which is the same stack with a layer of HfO₂, less this stack's.", "check_against_measurements": "This method missed its check: for six elements, differences between mean shifts were 0.32 V off, where 0.25 was allowed and predicting no change gives 0.44. That supports a large change's direction, and not its size. The other quantities are unchecked. No measured shift was compared for W.", "limits": "There is no silicon channel, gate metal or fixed charge, and the layer was put at the interface by hand. The potentials have no explicit long-range electrostatics. PET-MAD's energies favour large dipoles more than r²SCAN's do, so it probably exaggerates differences between layers. The slab's free faces can set its gap. The melt's height is fixed by an assumed volume for each oxide, which the added thickness mostly repeats.", "note": "This is one small glass. Its step scatters from glass to glass by 0.6 to 1.2 V, depending on the layer, so only the mean of many is a prediction. A state's shares are as the DFT code divides it among the atoms, and another division would give other shares.", "zero_of_the_shifts": "The blank only adds HfO₂ to HfO₂, which should shift nothing, yet its vacuum step lies 0.26 ± 0.05 V from that of the stack with no layer, for an unknown cause. So the zero of these shifts is unsure by about that much, and those from the blank were mostly more negative than the measured ones. This layer's mean shift is negative from the blank and positive from the stack with no layer, so the calculation doesn't show which way it moves a threshold.", "threshold_shift_of_all_cells_V": {"mean": -0.239, "standard_error": 0.08, "cells": 127, "mean_from_the_stack_with_no_layer": 0.022}, "r2SCAN": {"vacuum_step_hafnia_less_silica_eV": -1.284, "slab_gap_eV": 2.609, "highest_filled_state_shares": {"O": 0.95, "Si": 0.0, "Hf": 0.04, "W": 0.01}, "lowest_empty_state_shares": {"O": 0.4, "Si": 0.01, "Hf": 0.01, "W": 0.57}, "threshold_shift_V": -0.644, "largest_force_left_eV_per_angstrom": 0.107, "dopants": {"W": {"effective_coordination_number": 4.39, "oxygen_bond_angstrom": 1.827, "share_of_its_oxygens_on_Si": 0.12, "share_of_its_oxygens_on_Hf": 0.5}}, "Si_O_Si_bridges": 46, "oxygens_on_one_Si": 4, "O_O_bonds": 0}, "structure_from_the_learned_potentials": {"cell_angstrom": [10.5, 10.5, 31.0], "elements": "O O O O Si O O Si Si Si O O Si O O O O Si Si O O O O O Si Si O Si O O O O O Si Si Si O Si Si Si Si O O O O O O Si O O O O O O O O O O Si Si Si O O Si O O Si O O O Si O O O O O Hf O O Hf O O O O Hf O O O O O O O Hf O Hf O Hf O O Hf O O Hf Hf Hf Hf O Hf Hf O O Hf O O Hf O O O O O O Hf Hf O Hf O O O O O Hf Hf Hf O O Hf O Hf O O Hf O O O O W O O W O O O O O O O O O O O O O O W W O W O O W O W O O O W", "tags": "10110100000110001001000101100101011111111000110110010101111011101001000121111222212212211111221112221112111221121212212121112112121222221221122211111111111111111111111111111111", "positions_angstrom": [[1.947, 5.877, 10.7], [8.428, 9.501, 7.538], [1.199, 2.614, 9.742], [8.04, 3.627, 11.115], [6.46, 1.243, 6.061], [5.947, 4.3, 12.438], [7.334, 5.438, 5.778], [0.918, 10.482, 6.575], [5.293, 10.36, 8.306], [8.407, 6.592, 6.236], [3.147, 2.494, 6.144], [8.302, 7.922, 12.498], [7.159, 8.177, 11.379], [2.041, 4.934, 6.114], [6.105, 4.55, 8.028], [6.341, 0.931, 7.654], [5.178, 0.094, 9.901], [0.314, 2.493, 8.388], [7.405, 8.448, 8.233], [1.906, 9.885, 10.271], [0.814, 1.424, 7.298], [8.409, 8.034, 5.406], [5.873, 8.886, 7.844], [4.472, 5.446, 9.955], [0.693, 5.272, 6.982], [6.285, 0.395, 11.06], [6.139, 1.702, 12.039], [3.574, 0.929, 6.189], [9.287, 2.164, 8.781], [5.542, 3.069, 10.074], [3.861, 0.274, 7.665], [3.566, 10.311, 12.257], [2.281, 0.068, 5.677], [0.669, 9.323, 9.366], [8.152, 6.736, 13.629], [9.293, 4.627, 11.563], [6.25, 6.832, 11.362], [0.675, 6.301, 9.776], [9.151, 1.058, 9.996], [5.661, 5.892, 12.569], [2.74, 9.131, 11.436], [7.872, 6.982, 7.728], [10.147, 10.115, 5.627], [5.003, 0.852, 5.391], [6.526, 6.412, 13.848], [0.336, 7.862, 9.935], [0.218, 3.897, 7.647], [6.484, 3.192, 11.418], [2.07, 2.024, 12.101], [9.927, 5.966, 6.211], [1.153, 6.205, 8.21], [3.594, 7.933, 10.744], [7.592, 0.254, 5.401], [8.811, 5.455, 12.856], [3.555, 4.084, 8.155], [7.614, 0.779, 10.242], [4.043, 5.97, 12.425], [1.763, 3.471, 16.582], [0.746, 2.482, 11.312], [6.264, 4.364, 6.396], [3.5, 6.297, 10.92], [9.866, 10.194, 9.6], [9.832, 5.504, 10.275], [4.898, 4.13, 9.068], [9.976, 1.473, 11.337], [6.743, 2.852, 5.946], [3.355, 4.049, 6.529], [0.13, 3.812, 11.98], [0.94, 9.397, 7.779], [4.732, 4.597, 5.841], [8.635, 9.6, 5.928], [7.59, 8.442, 9.844], [4.546, 9.548, 23.794], [4.507, 0.946, 14.635], [7.954, 4.501, 17.051], [5.824, 7.735, 21.809], [9.58, 3.98, 20.219], [7.315, 0.801, 25.553], [2.017, 9.546, 23.587], [0.775, 2.548, 25.176], [7.314, 7.804, 25.565], [3.223, 4.235, 21.964], [7.314, 4.297, 25.559], [4.871, 4.302, 25.602], [4.339, 0.77, 20.249], [4.871, 7.796, 25.604], [4.55, 2.55, 23.788], [8.274, 5.437, 19.672], [8.38, 0.817, 21.95], [8.469, 4.268, 21.966], [9.82, 0.991, 18.428], [5.426, 9.585, 20.042], [6.02, 2.549, 25.182], [9.793, 9.547, 23.796], [4.532, 4.145, 20.007], [0.819, 4.554, 21.061], [6.892, 2.521, 21.515], [4.873, 0.8, 25.604], [7.266, 6.057, 23.604], [6.018, 9.548, 25.185], [1.839, 0.497, 14.36], [0.803, 7.538, 21.188], [2.246, 9.432, 17.844], [0.769, 6.049, 25.178], [1.891, 2.687, 21.469], [1.696, 9.24, 21.521], [8.639, 9.61, 16.47], [3.432, 7.798, 24.073], [6.014, 6.049, 25.185], [8.06, 9.908, 19.855], [5.786, 0.771, 21.828], [8.679, 7.8, 24.087], [8.644, 7.1, 17.659], [7.264, 9.55, 23.6], [7.231, 6.213, 21.398], [4.548, 6.05, 23.785], [10.127, 4.302, 25.606], [2.642, 8.648, 16.065], [2.068, 7.802, 25.551], [5.942, 4.426, 21.412], [9.795, 6.052, 23.792], [2.063, 6.069, 21.484], [6.907, 9.448, 21.538], [2.936, 0.826, 21.852], [3.434, 4.3, 24.07], [4.213, 0.451, 18.01], [3.234, 3.126, 14.08], [2.021, 2.551, 23.587], [3.054, 2.608, 19.856], [2.068, 4.295, 25.544], [4.558, 7.765, 20.07], [3.436, 0.799, 24.07], [8.682, 4.3, 24.085], [10.128, 0.8, 25.605], [9.797, 2.552, 23.792], [0.773, 9.546, 25.177], [8.351, 7.835, 21.941], [8.685, 0.8, 24.082], [2.068, 0.796, 25.541], [5.547, 2.345, 19.948], [4.553, 7.593, 16.193], [2.018, 6.055, 23.592], [10.126, 7.797, 25.609], [7.27, 2.554, 23.598], [1.612, 6.207, 14.446], [5.175, 0.671, 16.468], [5.469, 9.432, 16.101], [0.065, 2.163, 20.865], [9.533, 8.18, 16.497], [6.255, 6.821, 19.619], [3.438, 5.954, 19.993], [1.775, 8.46, 12.574], [8.782, 7.111, 15.033], [3.851, 7.758, 14.286], [0.105, 10.171, 20.782], [2.757, 9.584, 19.855], [0.38, 8.506, 15.069], [10.398, 3.547, 18.387], [9.963, 2.113, 15.859], [1.646, 0.816, 17.33], [3.861, 5.491, 16.001], [4.427, 2.719, 16.51], [6.24, 6.707, 16.769], [3.298, 3.825, 15.753], [0.364, 2.155, 17.288], [3.89, 8.009, 18.088], [3.086, 1.182, 13.462], [6.715, 1.271, 16.806], [5.674, 4.646, 18.462], [9.268, 0.696, 20.149], [3.255, 7.84, 21.901], [1.972, 7.875, 14.358], [0.467, 8.582, 17.706], [8.233, 2.399, 19.981], [6.41, 9.531, 11.898], [7.168, 5.692, 17.978]]}, "structure_after_r2SCAN": {"cell_angstrom": [10.5, 10.5, 31.0], "elements": "O O O O Si O O Si Si Si O O Si O O O O Si Si O O O O O Si Si O Si O O O O O Si Si Si O Si Si Si Si O O O O O O Si O O O O O O O O O O Si Si Si O O Si O O Si O O O Si O O O O O Hf O O Hf O O O O Hf O O O O O O O Hf O Hf O Hf O O Hf O O Hf Hf Hf Hf O Hf Hf O O Hf O O Hf O O O O O O Hf Hf O Hf O O O O O Hf Hf Hf O O Hf O Hf O O Hf O O O O W O O W O O O O O O O O O O O O O O W W O W O O W O W O O O W", "tags": "10110100000110001001000101100101011111111000110110010101111011101001000121111222212212211111221112221112111221121212212121112112121222221221122211111111111111111111111111111111", "positions_angstrom": [[1.953, 5.879, 10.697], [8.428, 9.501, 7.538], [1.209, 2.602, 9.735], [8.042, 3.592, 11.086], [6.46, 1.243, 6.061], [5.95, 4.273, 12.419], [7.334, 5.438, 5.778], [0.918, 10.482, 6.575], [5.293, 10.36, 8.306], [8.407, 6.592, 6.236], [3.147, 2.494, 6.144], [8.313, 7.883, 12.496], [7.176, 8.151, 11.375], [2.041, 4.934, 6.114], [6.105, 4.55, 8.028], [6.341, 0.931, 7.654], [5.189, 0.076, 9.9], [0.314, 2.493, 8.388], [7.405, 8.448, 8.233], [1.924, 9.874, 10.261], [0.814, 1.424, 7.298], [8.409, 8.034, 5.406], [5.873, 8.886, 7.844], [4.481, 5.45, 9.944], [0.693, 5.272, 6.982], [6.297, 0.366, 11.061], [6.123, 1.68, 12.023], [3.574, 0.929, 6.189], [9.287, 2.164, 8.781], [5.531, 3.058, 10.064], [3.861, 0.274, 7.665], [3.61, 10.292, 12.235], [2.281, 0.068, 5.677], [0.675, 9.318, 9.368], [8.156, 6.678, 13.607], [9.294, 4.592, 11.534], [6.268, 6.804, 11.344], [0.678, 6.297, 9.776], [9.157, 1.05, 9.993], [5.669, 5.863, 12.544], [2.761, 9.122, 11.425], [7.872, 6.982, 7.728], [10.147, 10.115, 5.627], [5.003, 0.852, 5.391], [6.528, 6.376, 13.828], [0.34, 7.858, 9.935], [0.218, 3.897, 7.647], [6.485, 3.165, 11.4], [2.087, 1.999, 12.09], [9.927, 5.966, 6.211], [1.153, 6.205, 8.21], [3.62, 7.926, 10.74], [7.592, 0.254, 5.401], [8.807, 5.404, 12.829], [3.555, 4.084, 8.155], [7.626, 0.764, 10.252], [4.052, 5.947, 12.412], [1.69, 3.435, 16.533], [0.759, 2.461, 11.305], [6.264, 4.364, 6.396], [3.508, 6.291, 10.913], [9.872, 10.189, 9.592], [9.839, 5.484, 10.258], [4.898, 4.13, 9.068], [9.992, 1.453, 11.332], [6.743, 2.852, 5.946], [3.355, 4.049, 6.529], [0.137, 3.79, 11.963], [0.94, 9.397, 7.779], [4.732, 4.597, 5.841], [8.635, 9.6, 5.928], [7.602, 8.435, 9.841], [4.438, 9.464, 23.749], [4.551, 0.954, 14.615], [7.836, 4.425, 16.975], [5.731, 7.646, 21.771], [9.489, 3.889, 20.164], [7.207, 0.718, 25.508], [1.909, 9.463, 23.543], [0.667, 2.465, 25.131], [7.207, 7.721, 25.52], [3.132, 4.154, 21.912], [7.207, 4.214, 25.515], [4.764, 4.219, 25.557], [4.257, 0.696, 20.223], [4.764, 7.713, 25.56], [4.442, 2.467, 23.744], [8.177, 5.341, 19.613], [8.299, 0.726, 21.901], [8.374, 4.182, 21.912], [9.753, 0.925, 18.38], [5.329, 9.505, 20.029], [5.912, 2.465, 25.137], [9.686, 9.464, 23.752], [4.43, 4.071, 19.97], [0.726, 4.472, 21.009], [6.804, 2.454, 21.468], [4.765, 0.717, 25.56], [7.158, 5.974, 23.56], [5.911, 9.464, 25.141], [1.904, 0.459, 14.324], [0.724, 7.462, 21.122], [2.197, 9.385, 17.799], [0.662, 5.965, 25.133], [1.794, 2.604, 21.422], [1.613, 9.16, 21.471], [8.569, 9.486, 16.432], [3.324, 7.715, 24.028], [5.906, 5.966, 25.141], [7.961, 9.841, 19.79], [5.695, 0.701, 21.792], [8.571, 7.717, 24.042], [8.618, 6.994, 17.633], [7.157, 9.466, 23.556], [7.138, 6.134, 21.348], [4.441, 5.967, 23.741], [10.019, 4.219, 25.562], [2.609, 8.583, 16.034], [1.96, 7.718, 25.507], [5.85, 4.361, 21.359], [9.687, 5.969, 23.748], [1.967, 5.989, 21.431], [6.818, 9.363, 21.492], [2.834, 0.748, 21.81], [3.327, 4.216, 24.025], [4.16, 0.419, 17.989], [3.232, 3.114, 14.076], [1.914, 2.468, 23.543], [2.952, 2.536, 19.813], [1.96, 4.212, 25.5], [4.474, 7.68, 20.029], [3.329, 0.715, 24.026], [8.575, 4.217, 24.04], [10.02, 0.717, 25.56], [9.69, 2.469, 23.748], [0.666, 9.463, 25.132], [8.255, 7.756, 21.888], [8.577, 0.716, 24.037], [1.96, 0.713, 25.496], [5.453, 2.283, 19.923], [4.54, 7.585, 16.16], [1.911, 5.972, 23.547], [10.018, 7.713, 25.564], [7.162, 2.471, 23.554], [1.644, 6.15, 14.391], [5.155, 0.664, 16.472], [5.444, 9.427, 16.105], [-0.031, 2.084, 20.816], [9.502, 8.082, 16.484], [6.191, 6.772, 19.574], [3.345, 5.88, 19.942], [1.784, 8.462, 12.553], [8.799, 6.999, 15.013], [3.844, 7.76, 14.251], [0.019, 10.083, 20.717], [2.675, 9.522, 19.811], [0.358, 8.428, 15.04], [10.311, 3.487, 18.332], [9.902, 2.041, 15.809], [1.585, 0.768, 17.285], [3.813, 5.468, 15.986], [4.374, 2.697, 16.52], [6.203, 6.672, 16.737], [3.25, 3.802, 15.749], [0.294, 2.096, 17.242], [3.846, 7.968, 18.051], [3.138, 1.168, 13.427], [6.688, 1.251, 16.856], [5.579, 4.594, 18.427], [9.181, 0.611, 20.096], [3.164, 7.756, 21.857], [1.957, 7.83, 14.328], [0.43, 8.517, 17.675], [8.138, 2.315, 19.931], [6.429, 9.504, 11.9], [7.084, 5.61, 17.934]]}, "run_times": ["melt and quench of 2 cells with the learned potential PET-MAD, 64 runs (176 atoms): 2,266 to 5,828 s each on 4 vCPUs (AMD EPYC, Intel Xeon).", "r²SCAN relaxation, 126 runs (176 atoms): 113 to 816 s each on 16 vCPUs (AMD EPYC, Intel Xeon).", "HSE06 single point, 4 runs (176 atoms): 574 to 992 s each on 16 vCPUs (AMD EPYC, Intel Xeon).", "r²SCAN relaxation (176 atoms): 554 s on 16 vCPUs (AMD EPYC)."]}